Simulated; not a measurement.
{"material": "amorphous SiO₂/largely crystalline HfO₂ with an oxide layer of 50% Sc and 50% Zr", "family": "dipole layers between amorphous silica and largely crystalline hafnia", "design": {"dopant": "Sc", "codopant": "Zr", "share": 50}, "added_cations_1e14_per_cm2": {"Sc": 3.63, "Zr": 3.63}, "method": "Learned potentials made this structure. NEP89 quenched the two films, and PET-MAD relaxed them, and then, with every mass set to 25 u, melted the middle of the stack at 5000 K, held it at 3200 K for 4.5 ps, cooled it to 1400 K in 9 ps and then to 100 K, and relaxed it. r²SCAN at 500 eV (PAW, Γ point, dipole correction) then relaxed it for up to 12 steps, towards 0.12 eV/Å. Atoms tagged 0 stayed where the potentials put them, and those tagged 2 moved as one body. The undoped stacks' and crystalline oxides' values were calculated beforehand in the DFT code, with the same PAW files. A threshold shift is the vacuum step of a blank, which is the same stack with a layer of HfO₂, less this stack's.", "check_against_measurements": "This method missed its check: for six elements, differences between mean shifts were 0.32 V off, where 0.25 was allowed and predicting no change gives 0.44. That supports a large change's direction, and not its size. The other quantities are unchecked. Measured with Sc alone, in other stacks: −0.05 V for a whole film of its oxide, with fixed charge taken out (Adachi et al., ECS Transactions 11(4), 157, 2007). No measured shift was compared for Zr.", "limits": "There is no silicon channel, gate metal or fixed charge, and the layer was put at the interface by hand. The potentials have no explicit long-range electrostatics. PET-MAD's energies favour large dipoles more than r²SCAN's do, so it probably exaggerates differences between layers. The slab's free faces can set its gap. The melt's height is fixed by an assumed volume for each oxide, which the added thickness mostly repeats.", "note": "This is one small glass. Its step scatters from glass to glass by 0.6 to 1.2 V, depending on the layer, so only the mean of many is a prediction. A state's shares are as the DFT code divides it among the atoms, and another division would give other shares.", "zero_of_the_shifts": "The blank only adds HfO₂ to HfO₂, which should shift nothing, yet its vacuum step lies 0.26 ± 0.05 V from that of the stack with no layer, for an unknown cause. So the zero of these shifts is unsure by about that much, and those from the blank were mostly more negative than the measured ones. This layer's mean shift is negative from the blank and positive from the stack with no layer, so the calculation doesn't show which way it moves a threshold.", "threshold_shift_of_all_cells_V": {"mean": -0.01, "standard_error": 0.059, "cells": 127, "mean_from_the_stack_with_no_layer": 0.251}, "r2SCAN": {"vacuum_step_hafnia_less_silica_eV": -1.872, "slab_gap_eV": 4.478, "highest_filled_state_shares": {"Si": 0.0, "O": 0.95, "Hf": 0.03, "Zr": 0.01, "Sc": 0.01}, "lowest_empty_state_shares": {"Si": 0.0, "O": 0.39, "Hf": 0.6, "Zr": 0.0, "Sc": 0.01}, "threshold_shift_V": 0.006, "largest_force_left_eV_per_angstrom": 0.077, "dopants": {"Sc": {"effective_coordination_number": 5.05, "oxygen_bond_angstrom": 2.102, "share_of_its_oxygens_on_Si": 0.21, "share_of_its_oxygens_on_Hf": 0.89}, "Zr": {"effective_coordination_number": 5.55, "oxygen_bond_angstrom": 2.1, "share_of_its_oxygens_on_Si": 0.57, "share_of_its_oxygens_on_Hf": 0.62}}, "Si_O_Si_bridges": 40, "oxygens_on_one_Si": 16, "O_O_bonds": 0}, "structure_from_the_learned_potentials": {"cell_angstrom": [10.5, 10.5, 29.0], "elements": "Si O O O O Si O Si O O O O O O O O Si O O O O Si Si O Si Si Si Si O O O O O O O O O Si O O O Si Si O O O Si O Si Si Si Si O O Si O O O O O O O Si Si O O Si Si O Si O O O O O O O Hf O O O O O O Hf Hf Hf Hf Hf Hf Hf O O Hf Hf Hf Hf Hf Hf Hf Hf Hf Hf O O O O O Hf O O O Hf O O Hf O O O O O O O O O O O O O Hf O O Hf O O O O O Hf O O O O O Zr O O O Sc Zr Sc O O O O O Sc O O Zr O Sc O O O Zr", "tags": "0000011001100101111111111000100010000001101111100111010010010100111111102211121211121211122221211111122122122111212211122212221222112222111221121111111111111111111111", "positions_angstrom": [[9.438, 1.567, 7.341], [3.667, 6.087, 7.5], [10.252, 8.343, 5.72], [7.912, 2.169, 7.494], [0.241, 3.894, 8.622], [10.382, 9.151, 11.923], [6.878, 5.573, 11.406], [0.986, 3.529, 7.249], [6.335, 0.138, 7.255], [9.254, 5.76, 12.733], [3.781, 2.165, 10.588], [3.45, 8.221, 9.024], [4.907, 9.695, 5.364], [1.223, 2.134, 10.753], [9.073, 8.654, 8.22], [0.46, 3.603, 13.99], [0.06, 2.408, 15.048], [4.326, 1.297, 15.342], [0.8, 5.404, 10.737], [2.672, 1.481, 12.977], [1.314, 8.977, 12.655], [6.357, 6.842, 10.573], [5.95, 1.143, 15.445], [9.319, 8.864, 13.132], [10.148, 4.937, 9.705], [6.342, 1.71, 7.611], [2.511, 9.424, 8.434], [1.383, 8.343, 5.924], [6.541, 9.728, 12.638], [2.467, 2.821, 7.371], [5.47, 8.047, 7.304], [5.261, 2.635, 6.794], [9.599, 3.254, 16.078], [9.355, 0.16, 6.56], [1.267, 4.969, 6.575], [10.402, 2.577, 6.485], [9.43, 6.233, 8.961], [3.481, 10.419, 5.775], [10.253, 1.352, 8.735], [1.757, 10.302, 9.552], [5.466, 6.373, 9.307], [2.72, 5.62, 6.254], [6.433, 2.697, 13.114], [8.995, 4.206, 10.617], [5.933, 1.851, 9.153], [5.36, 7.759, 11.415], [2.564, 2.358, 11.62], [7.583, 8.795, 5.975], [6.082, 9.27, 6.44], [5.221, 1.448, 10.519], [2.666, 8.297, 13.272], [9.097, 7.708, 9.511], [2.229, 6.995, 5.49], [10.219, 0.1, 11.197], [9.071, 9.065, 6.631], [2.196, 9.582, 5.205], [2.658, 3.837, 12.342], [1.453, 8.596, 7.53], [3.56, 4.339, 5.587], [7.61, 7.759, 10.132], [3.37, 10.364, 7.416], [10.151, 8.114, 10.681], [4.518, 7.212, 8.313], [3.714, 2.834, 6.274], [6.887, 1.493, 14.148], [5.01, 10.343, 10.65], [5.206, 9.288, 11.872], [8.218, 4.808, 11.914], [5.123, 3.351, 13.788], [0.579, 0.84, 10.025], [6.159, 2.019, 11.691], [3.457, 1.497, 5.344], [0.252, 9.827, 21.768], [3.757, 2.053, 21.976], [2.007, 3.354, 20.114], [3.472, 8.477, 18.161], [5.502, 3.386, 20.145], [7.255, 0.581, 23.357], [4.17, 5.718, 17.778], [7.251, 9.827, 21.77], [2.73, 4.702, 15.136], [7.042, 3.602, 18.174], [2.191, 5.887, 19.784], [5.503, 6.988, 23.788], [7.123, 4.792, 19.699], [3.755, 0.579, 23.356], [0.435, 4.675, 19.689], [7.18, 9.876, 19.663], [0.699, 4.88, 15.953], [2.003, 8.418, 22.253], [9.004, 3.171, 22.272], [9.002, 4.545, 23.742], [2.005, 1.731, 23.792], [8.97, 7.595, 17.711], [5.504, 8.418, 22.252], [3.788, 9.982, 19.634], [1.928, 2.014, 17.943], [5.683, 1.974, 18.55], [5.566, 7.274, 18.317], [3.796, 4.587, 19.512], [7.583, 9.437, 14.23], [7.253, 5.838, 23.367], [3.753, 5.838, 23.367], [5.398, 5.889, 19.901], [9.003, 6.987, 23.788], [5.502, 9.792, 23.72], [9.408, 6.119, 16.283], [2.002, 4.545, 23.741], [5.505, 3.17, 22.273], [7.719, 1.117, 18.927], [10.072, 0.901, 14.882], [5.451, 0.654, 20.102], [0.253, 5.837, 23.366], [4.646, 0.236, 17.854], [3.752, 4.578, 21.787], [0.254, 0.581, 23.356], [2.163, 0.689, 19.465], [8.999, 8.994, 20.058], [9.229, 8.75, 15.852], [0.253, 4.579, 21.786], [5.503, 4.546, 23.741], [7.254, 4.58, 21.786], [6.047, 10.004, 15.495], [0.254, 2.056, 21.977], [9.006, 9.79, 23.721], [2.002, 6.987, 23.786], [5.47, 8.576, 20.001], [3.754, 7.301, 21.971], [0.253, 7.301, 21.969], [9.004, 8.417, 22.253], [10.28, 6.45, 18.932], [9.076, 3.745, 19.886], [2.006, 3.17, 22.273], [9.005, 1.73, 23.794], [7.253, 7.301, 21.97], [7.256, 2.056, 21.978], [1.702, 6.447, 16.844], [3.802, 2.905, 18.169], [1.703, 7.414, 18.604], [5.507, 1.73, 23.795], [2.005, 9.792, 23.721], [1.921, 8.739, 20.174], [7.461, 6.321, 18.429], [3.749, 9.826, 21.768], [3.239, 2.846, 14.347], [5.006, 7.734, 16.375], [0.238, 8.818, 18.025], [0.647, 6.256, 14.38], [8.698, 2.51, 17.833], [3.974, 9.596, 16.274], [0.227, 10.197, 16.412], [7.704, 3.674, 12.948], [1.57, 2.436, 15.844], [2.678, 6.766, 12.746], [7.318, 7.556, 14.35], [2.164, 0.066, 16.716], [0.338, 10.089, 19.683], [10.433, 1.091, 18.009], [2.821, 8.324, 14.921], [1.281, 5.314, 12.65], [6.651, 1.812, 16.692], [3.506, 6.395, 15.958], [3.901, 9.254, 12.82], [7.219, 8.723, 17.994], [0.866, 3.881, 17.878], [9.243, 7.002, 14.429]]}, "structure_after_r2SCAN": {"cell_angstrom": [10.5, 10.5, 29.0], "elements": "Si O O O O Si O Si O O O O O O O O Si O O O O Si Si O Si Si Si Si O O O O O O O O O Si O O O Si Si O O O Si O Si Si Si Si O O Si O O O O O O O Si Si O O Si Si O Si O O O O O O O Hf O O O O O O Hf Hf Hf Hf Hf Hf Hf O O Hf Hf Hf Hf Hf Hf Hf Hf Hf Hf O O O O O Hf O O O Hf O O Hf O O O O O O O O O O O O O Hf O O Hf O O O O O Hf O O O O O Zr O O O Sc Zr Sc O O O O O Sc O O Zr O Sc O O O Zr", "tags": "0000011001100101111111111000100010000001101111100111010010010100111111102211121211121211122221211111122122122111212211122212221222112222111221121111111111111111111111", "positions_angstrom": [[9.438, 1.567, 7.341], [3.667, 6.087, 7.5], [10.252, 8.343, 5.72], [7.912, 2.169, 7.494], [0.241, 3.894, 8.622], [10.327, 9.194, 11.891], [6.836, 5.582, 11.408], [0.986, 3.529, 7.249], [6.335, 0.138, 7.255], [9.204, 5.833, 12.689], [3.764, 2.221, 10.526], [3.45, 8.221, 9.024], [4.907, 9.695, 5.364], [1.212, 2.147, 10.752], [9.073, 8.654, 8.22], [0.407, 3.719, 13.878], [0.026, 2.532, 14.939], [4.316, 1.435, 15.312], [0.785, 5.416, 10.723], [2.722, 1.565, 12.947], [1.254, 9.049, 12.632], [6.333, 6.858, 10.573], [5.932, 1.232, 15.405], [9.256, 8.926, 13.093], [10.141, 4.941, 9.693], [6.342, 1.71, 7.611], [2.511, 9.424, 8.434], [1.383, 8.343, 5.924], [6.472, 9.792, 12.62], [2.467, 2.821, 7.371], [5.47, 8.047, 7.304], [5.261, 2.635, 6.794], [9.569, 3.361, 15.985], [9.355, 0.16, 6.56], [1.267, 4.969, 6.575], [10.402, 2.577, 6.485], [9.43, 6.233, 8.961], [3.481, 10.419, 5.775], [10.253, 1.352, 8.735], [1.756, 10.304, 9.558], [5.461, 6.375, 9.307], [2.72, 5.62, 6.254], [6.433, 2.753, 13.074], [8.974, 4.224, 10.596], [5.945, 1.861, 9.149], [5.338, 7.795, 11.402], [2.566, 2.421, 11.578], [7.583, 8.795, 5.975], [6.082, 9.27, 6.44], [5.193, 1.481, 10.491], [2.605, 8.385, 13.247], [9.084, 7.705, 9.504], [2.229, 6.995, 5.49], [10.171, 0.136, 11.166], [9.071, 9.065, 6.631], [2.196, 9.582, 5.205], [2.654, 3.905, 12.288], [1.453, 8.596, 7.53], [3.56, 4.339, 5.587], [7.602, 7.755, 10.137], [3.37, 10.364, 7.416], [10.129, 8.13, 10.675], [4.518, 7.212, 8.313], [3.714, 2.834, 6.274], [6.876, 1.554, 14.114], [4.963, 10.377, 10.613], [5.157, 9.327, 11.838], [8.2, 4.844, 11.884], [5.148, 3.462, 13.749], [0.578, 0.85, 10.018], [6.104, 2.048, 11.683], [3.457, 1.497, 5.344], [0.215, 9.997, 21.685], [3.72, 2.223, 21.893], [1.976, 3.512, 20.053], [3.421, 8.612, 18.076], [5.469, 3.533, 20.058], [7.218, 0.751, 23.273], [4.139, 5.837, 17.689], [7.214, 9.997, 21.686], [2.686, 4.822, 15.033], [7.001, 3.738, 18.076], [2.153, 6.026, 19.692], [5.466, 7.158, 23.704], [7.088, 4.918, 19.604], [3.718, 0.749, 23.272], [0.402, 4.812, 19.608], [7.136, 10.014, 19.582], [0.666, 4.994, 15.894], [1.966, 8.588, 22.169], [8.967, 3.341, 22.189], [8.965, 4.715, 23.658], [1.968, 1.901, 23.709], [8.926, 7.732, 17.656], [5.467, 8.588, 22.169], [3.737, 10.113, 19.552], [1.897, 2.12, 17.821], [5.633, 2.106, 18.477], [5.523, 7.404, 18.241], [3.755, 4.726, 19.425], [7.525, 9.504, 14.2], [7.216, 6.008, 23.283], [3.716, 6.008, 23.283], [5.36, 6.031, 19.811], [8.966, 7.157, 23.704], [5.465, 9.962, 23.636], [9.383, 6.238, 16.246], [1.964, 4.715, 23.658], [5.468, 3.34, 22.19], [7.692, 1.26, 18.888], [10.068, 1.015, 14.776], [5.404, 0.794, 20.016], [0.216, 6.007, 23.282], [4.569, 0.379, 17.783], [3.715, 4.748, 21.704], [0.217, 0.751, 23.272], [2.109, 0.819, 19.36], [8.957, 9.12, 19.966], [9.157, 8.862, 15.792], [0.216, 4.749, 21.702], [5.466, 4.716, 23.657], [7.217, 4.75, 21.703], [5.982, 10.097, 15.452], [0.217, 2.226, 21.893], [8.969, 9.96, 23.637], [1.965, 7.157, 23.702], [5.421, 8.72, 19.92], [3.717, 7.471, 21.887], [0.216, 7.471, 21.885], [8.967, 8.587, 22.169], [10.245, 6.59, 18.867], [9.033, 3.883, 19.808], [1.968, 3.34, 22.189], [8.968, 1.9, 23.711], [7.216, 7.471, 21.886], [7.219, 2.226, 21.894], [1.68, 6.544, 16.782], [3.754, 3.039, 18.09], [1.654, 7.549, 18.523], [5.47, 1.9, 23.711], [1.968, 9.962, 23.637], [1.876, 8.884, 20.089], [7.423, 6.459, 18.353], [3.712, 9.996, 21.684], [3.265, 2.968, 14.284], [4.953, 7.858, 16.296], [0.204, 8.953, 17.932], [0.591, 6.36, 14.326], [8.656, 2.624, 17.748], [3.926, 9.718, 16.201], [0.188, 10.309, 16.303], [7.729, 3.687, 12.909], [1.531, 2.589, 15.74], [2.656, 6.85, 12.75], [7.259, 7.625, 14.316], [2.112, 0.221, 16.63], [0.296, 10.236, 19.586], [10.387, 1.211, 17.904], [2.727, 8.452, 14.895], [1.274, 5.382, 12.623], [6.653, 1.875, 16.654], [3.473, 6.512, 15.869], [3.848, 9.316, 12.78], [7.169, 8.865, 17.914], [0.828, 3.992, 17.808], [9.182, 7.072, 14.376]]}, "run_times": ["melt and quench of 2 cells with the learned potential PET-MAD, 64 runs (166 atoms): 2,042 to 5,586 s each on 4 vCPUs (AMD EPYC, Intel Xeon).", "r²SCAN relaxation, 128 runs (166 atoms): 121 to 901 s each on 16 vCPUs (AMD EPYC, Intel Xeon).", "HSE06 single point, 4 runs (166 atoms): 577 to 1,641 s each on 16 vCPUs (AMD EPYC, Intel Xeon)."]}